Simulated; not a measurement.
{"fragment": "CH3NCH2", "formula": "C2H5N", "covered_by": "Si*, 16 in the cell, or 11.8 a nm²", "face": "Mo₃Si(110)", "about": "Part of a network of reactions for the thermal atomic layer deposition of Mo3Si on itself. The slab was cut from the crystal at rev-vdW-DF2's lattice (a = 4.891 Å), and is 6.7 Å thick, with its lowest 44% of atoms held and Si outermost. In rev-vdW-DF2 it had the lowest surface energy of 15 endings of 5 low-index faces that aren't polar, each in its smallest cell, at chemical potentials midway between those of the film's equilibria with its two neighbouring solids. In rev-vdW-DF2's tests of this slab with Cl, CO and an adatom, a finer k-mesh than the energies' moved an energy of adsorption by up to 0.008 eV (0.5%), a wider cell (where the site was the same) by 0.005 eV (0.3%), and more held layers by 0.05 eV (3.1%), where the percentages are of those energies' mean size.", "method": "Plane-wave PAW DFT in our DFT code. rev-vdW-DF2 made the structures and vibrations, from starts that learned potentials proposed, and r²SCAN+rVV10, optB88-vdW and RPBE are single points on those structures. optB88-vdW is close kin to rev-vdW-DF2, so their agreement shows little. RPBE has no dispersion, so it binds large fragments too weakly, to the slab and to each other. A star marks what is adsorbed. Energies are electronic, with no zero-point energy unless they say so. PET-MAD ran with D3 dispersion. The slab is Mo48Si24, with its lowest 32 atoms held, in a cell of 1.35 nm² by 25 Å, with a dipole correction. Its k-mesh is 2×2 shifted for structures and 3×3 shifted for energies, which are extrapolated from a Gaussian smearing of 0.2 eV. Each energy had a search for lower electronic states. rev-vdW-DF2's also tested for a magnet, and the other methods have spin only where it found one. In a bond or a structure the slab's atoms are marked (s) and the layer's (l), and z is from the slab's highest atom under the layer alone. Atoms count as bonded within 1.22 times the sum of their covalent radii plus 0.1 Å, and hollows of different stacking aren't told apart. Wavenumbers are with the slab held still, so by the reduced mass the stretch of a bond to one of its atoms is too low, by up to about half where that atom is much the lighter. The layer is held still too, so the stretch of a heavy atom's bond to one of its light atoms can be several times too low. The layer serves as the surface. Its atoms stay near their places in the lowest arrangement found in which all touch the slab, and none of the slab's moves by over about 1.8 Å. Each energy is taken against that layer alone. Whatever the equation names is added to the whole layer. Whether such a layer would form, or last at a process's temperature, isn't tested here.", "the_layer_alone_in_rev-vdW-DF2": {"copies_by_their_bonds": {"Si to 2 Mo and 2 Si": 10, "Si to 3 Mo and 2 Si": 4, "Si to 1 Mo and 1 Si": 2}, "contacts_of_bonding_length_between_copies": {"Si–Si": 18}}, "known_errors": ["Against 9 binding energies of H, O and small molecules on Ru, Rh and Ir, derived from measurements, the mean absolute error was 0.33 eV (29% of the mean size) in rev-vdW-DF2, 0.49 (43%) in r²SCAN+rVV10, 0.33 (29%) in optB88-vdW and 0.29 (25%) in RPBE. In rev-vdW-DF2, all of them were too strong. RPBE's error is mostly that of NH₃ and two alkanes, which it binds too weakly or not at all. In rev-vdW-DF2, 7 differences between them of over 0.2 eV (0.61 on average) were 25% off, and 100% had the right sign. So rev-vdW-DF2 missed our pass mark (0.2 eV and 25%, with differences under 50% off and 85% right in sign). Trends between faces are barely tested. No measured case had a halogen, a precursor or a large ligand, or was on Mo or a compound.", "That check is of clean faces. Among spectators only two values were checked, water's binding among O on Ru and CO's barrier to burning among O on Rh (with 0.44 of a layer, against the measured 0.5), and the mean absolute error was 0.18 eV (20% of the mean size) in rev-vdW-DF2, 0.33 (37%) in r²SCAN+rVV10, 0.18 (21%) in optB88-vdW and 0.27 (30%) in RPBE. These are too few for a pass.", "A lower arrangement may exist. A fragment that is no step's reactant has seldom had such a start.", "Of 161 random states and tops on covered faces, a search twice as long from another seed found one lower by over 0.1 eV for 29 (18%), by 1.12 eV at most, and only a higher one for 25. It found one for 1 of the 2 that had none.", "In 14 random cases with no spin in the narrower cells, VASP's r²SCAN+rVV10 gave the saddles' heights over their two ends within 0.008 eV of this program's on average (1.0% of their mean size), and 0.04 eV at worst."], "search": "The learned potential PET-MAD relaxed 112 starts, and then 64 changes to the lowest. Another learned potential relaxed the lowest again, with more starts. DFT relaxed 4 of the proposed structures.", "reaction": "CH3NCH2(g) → CH3NCH2*", "its_energy_eV": {"covered": {"rev-vdW-DF2": -1.91, "r²SCAN+rVV10": -2.21, "optB88-vdW": -1.83, "RPBE": -1.03, "range": "1.18 eV, 68% of their mean size (0.38 eV without RPBE)", "signs": "agree"}, "clean": {"rev-vdW-DF2": -1.68, "r²SCAN+rVV10": -1.74, "optB88-vdW": -1.66, "RPBE": -0.68}}, "rise_from_the_clean_face_eV": {"rev-vdW-DF2": -0.23, "r²SCAN+rVV10": -0.47, "optB88-vdW": -0.17, "RPBE": -0.34, "range": "0.30 eV, 99% of their mean size (0.30 eV without RPBE)", "signs": "agree"}, "in_rev-vdW-DF2": {"bonded": "C to 1 Si; N to 1 Si", "bonded_on_the_clean_face": "C to 1 Mo; N to 1 Mo and 1 Si", "bonds_to_the_slab_Å": {"C1–Si(l)": [1.93], "N4–Si(l)": [1.73]}, "own_bonds_Å": {"C1–H2": 1.11, "C1–H3": 1.11, "C1–N4": 1.46, "N4–C5": 1.46, "C5–H6": 1.1, "C5–H7": 1.11, "C5–H8": 1.1}, "bader_charge_e": -1.33, "bader_charges_e": {"C1": -0.29, "H2": 0.02, "H3": 0.01, "N4": -1.44, "C5": 0.34, "H6": 0.01, "H7": 0.0, "H8": 0.02}, "work_function_eV": {"the_layer_alone": 4.67, "with_it": 4.29}, "structure_Å": "C1 0.00 0.00 3.13; H2 -0.16 0.60 4.04; H3 -0.73 -0.84 3.13; N4 1.37 -0.48 3.07; C5 1.85 -1.15 4.27; H6 1.74 -0.48 5.14; H7 1.28 -2.07 4.46; H8 2.91 -1.41 4.16; Si(l) -0.30 1.11 1.58; Si(l) 2.14 -0.46 1.52"}, "run_times": ["a search for a fragment's layers with the learned potential PET-MAD (104 atoms): 2,033 s on 16 vCPUs (AMD EPYC).", "anneals by molecular dynamics, and relaxations with a learned potential, and not DFT (88 atoms): 132 s on one shared H100.", "relaxations with a learned potential, and not DFT, 2 runs (88 to 96 atoms): 1 to 16 s each on one shared H100.", "rev-vdW-DF2 relaxation of a slab in our DFT code, 9 runs (88 to 96 atoms): 55 to 498 s each on 16 vCPUs (AMD EPYC, Intel Xeon).", "rev-vdW-DF2 single point on a slab in our DFT code, with a search for lower electronic states, 4 runs (88 to 96 atoms): 18 to 418 s each on 16 vCPUs (AMD EPYC).", "a search for a fragment's poses with the learned potential PET-MAD (96 atoms): 1,094 s on 16 vCPUs (Intel Xeon).", "r²SCAN+rVV10 single point on a slab in our DFT code, with a search for lower electronic states, 2 runs (88 to 96 atoms): 165 to 182 s each on 16 vCPUs (AMD EPYC).", "optB88-vdW single point on a slab in our DFT code, with a search for lower electronic states, 2 runs (88 to 96 atoms): 60 to 116 s each on 16 vCPUs (Intel Xeon).", "RPBE single point on a slab in our DFT code, with a search for lower electronic states, 2 runs (88 to 96 atoms): 46 to 85 s each on 16 vCPUs (AMD EPYC, Intel Xeon).", "rev-vdW-DF2 force constants of an adsorbate by finite differences in our DFT code, 2 runs (96 atoms): 406 to 660 s each on 16 vCPUs (AMD EPYC)."]}